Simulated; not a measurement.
{"material": "amorphous B₀.₆Zn₀.₄O₀.₇₉N₀.₃₄ on Si", "family": "amorphous insulators on silicon, germanium and other cubic channels", "design": {"channel": "Si", "host": "B", "guest": "Zn", "share": 0.4, "nitrogen": 0.3}, "what": "one periodic stack of amorphous B₀.₆Zn₀.₄O₀.₇₉N₀.₃₄ and Si(001), with two interfaces", "formula": "Zn30B45N29O70Si88", "method": "A stack is periodic, with two abrupt interfaces on Si(001), and has no native oxide, interlayer, hydrogen or fixed charge. The insulator has just enough extra anions to take the electrons of the faces' cut bonds. The insulator was melted and quenched between the faces by the learned potential PET-MAD, with every mass set to 25 u, under restraints that keep the channel whole, its back bonds free of anions, the anions apart and the film unpolarised. Then r²SCAN relaxed it for up to about eight steps at one k-point, with the channel's inner planes held, and lined up the two sides by the potentials at their atoms. The insulator's edges are medians over 6 cells of the glass alone, which PET-MAD quenched and r²SCAN relaxed. They are from PBE0 with 1/ε∞ of exact exchange, in one snapshot of PET-MAD's zero-point and 300 K vibrations. The channel's edges are HSE06's at r²SCAN's lattice, with the valence edge raised as spin–orbit coupling raises r²SCAN's. The code is our DFT code, but for the channel's lattice and spin–orbit shift and the glass's ε∞, which are VASP's.", "check_against_measurements": {"summary": "This method failed its check, against internal photoemission from one group on 12 channels and photoemission from seven groups on silicon. Between channels, a change in the insulator's conduction edge over the channel's valence edge was 0.68 eV off (root mean square), where 0.5 was allowed and predicting no change gives 0.70. A change of insulator was 0.69 eV off for electrons, against 0.64, and 0.87 for holes, against 0.92. Without silica, both were about twice as far off as predicting no change. Against internal photoemission, the conduction edges of insulators other than silica lay 0.5 eV too low on silicon, on average, and 0.5 eV too high on germanium. Barriers for holes were 0.7 eV too high on average, and Al₂O₃'s and HfO₂'s on silicon 0.9 to 2.3 eV too high. Nine of the alloy channels weren't compared, SiGe among them. The channel's gap, which the barrier for electrons subtracts, is unchecked, as are the density, the permittivity and the bonds.", "properties": {}}, "caveats": ["The potential feels no long-range field, and it sets where the ions near the interface end up, and so the interface's dipole. Melting eight pairs again in r²SCAN moved their mean barriers by up to 0.7 eV, and the standard errors leave that out.", "A stack has a gap if r²SCAN gives it over 0.3 eV at its one k-point. The others are averaged in, and the mean is unsound if they are the majority.", "By our own rule, a cell is partly crystallised if its cations' strongest Bragg peak is over half a perfect crystal's. Glassy ones have 0.15 to 0.4 of it, and some lie between.", "The hybrid's gaps of these glasses can miss those of real films by about 2 eV either way. Silica's is 9.9 eV against a measured 8.9 (Afanas'ev and Stesmans, 2000)."], "this_stack": {"electron_barrier_ev": 1.871, "hole_barrier_ev": 2.425, "r2scan_gap_at_one_k_point_ev": 0.045}, "mean_of_all_stacks": {"electron_barrier_ev": 1.732, "hole_barrier_ev": 2.563, "percent_with_a_gap": 60.0}, "partly_crystallised": false, "strongest_bragg_peak_of_the_cations": 0.116, "mean_atom_of_the_channel_faces": {"bonds_to_insulator_anions": 2.062, "bonds_to_insulator_cations": 0.125, "bonds_along_the_face": 0.0, "share_with_under_four_bonds": 0.0}, "largest_force_left_ev_angstrom": 0.061, "quench_ps": 14.7, "structure_from_learned_potential": {"lattice_angstrom": [[10.88, 0.0, 0.0], [0.0, 10.88, 0.0], [0.0, 0.0, 33.997]], "sites_fractional": [["Si", 0.0377, 0.0167, 0.4041], ["Si", 0.2369, 0.2307, 0.3966], ["Si", 0.0252, 0.5031, 0.3986], ["Si", 0.2313, 0.7074, 0.4008], ["Si", 0.511, 0.0131, 0.3984], ["Si", 0.7155, 0.2318, 0.4042], ["Si", 0.5221, 0.5245, 0.4005], ["Si", 0.7205, 0.724, 0.4034], ["Si", 0.1291, 0.371, 0.3566], ["Si", 0.3783, 0.1235, 0.3576], ["Si", 0.1309, 0.8675, 0.3629], ["Si", 0.3779, 0.6205, 0.3583], ["Si", 0.6257, 0.3772, 0.3609], ["Si", 0.8757, 0.1226, 0.3675], ["Si", 0.6251, 0.87, 0.3604], ["Si", 0.8727, 0.621, 0.3641], ["Si", 0.9936, 0.2452, 0.3215], ["Si", 0.2497, 0.9954, 0.3203], ["Si", 0.9971, 0.7487, 0.3225], ["Si", 0.2525, 0.4985, 0.3184], ["Si", 0.5014, 0.2535, 0.3198], ["Si", 0.7532, 0.0001, 0.3227], ["Si", 0.4986, 0.7517, 0.3196], ["Si", 0.7529, 0.4995, 0.3211], ["Si", 0.125, 0.125, 0.28], ["Si", 0.375, 0.375, 0.28], ["Si", 0.125, 0.625, 0.28], ["Si", 0.375, 0.875, 0.28], ["Si", 0.625, 0.125, 0.28], ["Si", 0.875, 0.375, 0.28], ["Si", 0.625, 0.625, 0.28], ["Si", 0.875, 0.875, 0.28], ["Si", 0.0, 0.0, 0.24], ["Si", 0.25, 0.25, 0.24], ["Si", 0.0, 0.5, 0.24], ["Si", 0.25, 0.75, 0.24], ["Si", 0.5, 0.0, 0.24], ["Si", 0.75, 0.25, 0.24], ["Si", 0.5, 0.5, 0.24], ["Si", 0.75, 0.75, 0.24], ["Si", 0.125, 0.375, 0.2], ["Si", 0.375, 0.125, 0.2], ["Si", 0.125, 0.875, 0.2], ["Si", 0.375, 0.625, 0.2], ["Si", 0.625, 0.375, 0.2], ["Si", 0.875, 0.125, 0.2], ["Si", 0.625, 0.875, 0.2], ["Si", 0.875, 0.625, 0.2], ["Si", 0.0, 0.25, 0.16], ["Si", 0.25, 0.0, 0.16], ["Si", 0.0, 0.75, 0.16], ["Si", 0.25, 0.5, 0.16], ["Si", 0.5, 0.25, 0.16], ["Si", 0.75, 0.0, 0.16], ["Si", 0.5, 0.75, 0.16], ["Si", 0.75, 0.5, 0.16], ["Si", 0.125, 0.125, 0.12], ["Si", 0.375, 0.375, 0.12], ["Si", 0.125, 0.625, 0.12], ["Si", 0.375, 0.875, 0.12], ["Si", 0.625, 0.125, 0.12], ["Si", 0.875, 0.375, 0.12], ["Si", 0.625, 0.625, 0.12], ["Si", 0.875, 0.875, 0.12], ["Si", 0.9977, 0.0025, 0.08], ["Si", 0.2511, 0.2522, 0.0787], ["Si", 0.9972, 0.5017, 0.0805], ["Si", 0.2531, 0.7498, 0.0802], ["Si", 0.5014, 0.0004, 0.08], ["Si", 0.7476, 0.2515, 0.079], ["Si", 0.4987, 0.4992, 0.0782], ["Si", 0.7478, 0.752, 0.0796], ["Si", 0.1249, 0.3815, 0.0401], ["Si", 0.3801, 0.1272, 0.0397], ["Si", 0.1315, 0.8836, 0.0426], ["Si", 0.3797, 0.6296, 0.0382], ["Si", 0.6219, 0.3751, 0.0372], ["Si", 0.8735, 0.1247, 0.0392], ["Si", 0.6269, 0.8774, 0.0391], ["Si", 0.8702, 0.6262, 0.0403], ["Si", 0.9772, 0.2751, 0.0022], ["Si", 0.2623, 0.9958, 0.9999], ["Si", 0.0168, 0.7444, 0.0069], ["Si", 0.2256, 0.5323, 0.0007], ["Si", 0.5231, 0.2235, 0.9965], ["Si", 0.7351, 0.0157, 0.9974], ["Si", 0.4766, 0.7846, 0.9973], ["Si", 0.7649, 0.4849, 0.9978], ["B", 0.7882, 0.1888, 0.803], ["B", 0.2092, 0.5339, 0.8775], ["O", 0.6868, 0.121, 0.7928], ["B", 0.0196, 0.8683, 0.6272], ["B", 0.3444, 0.3955, 0.4517], ["B", 0.6098, 0.2758, 0.6048], ["Zn", 0.3051, 0.6259, 0.4916], ["B", 0.3057, 0.0819, 0.9221], ["O", 0.1775, 0.1551, 0.6819], ["B", 0.8591, 0.0033, 0.5148], ["Zn", 0.5228, 0.6917, 0.7859], ["B", 0.8512, 0.5699, 0.5], ["Zn", 0.7743, 0.5537, 0.7908], ["N", 0.6408, 0.3559, 0.6365], ["N", 0.5146, 0.7765, 0.949], ["O", 0.5923, 0.1481, 0.6134], ["Zn", 0.287, 0.7685, 0.559], ["O", 0.1948, 0.5, 0.59], ["B", 0.4261, 0.504, 0.872], ["O", 0.4281, 0.6843, 0.5857], ["O", 0.0978, 0.1056, 0.7881], ["O", 0.858, 0.8074, 0.9044], ["B", 0.022, 0.898, 0.4823], ["B", 0.7567, 0.2583, 0.8737], ["B", 0.9328, 0.2809, 0.9229], ["O", 0.0749, 0.7847, 0.4847], ["Zn", 0.0077, 0.09, 0.6624], ["N", 0.6253, 0.9325, 0.7112], ["Zn", 0.7794, 0.7472, 0.6549], ["B", 0.2046, 0.3803, 0.6006], ["O", 0.63, 0.1207, 0.9833], ["O", 0.102, 0.6034, 0.6995], ["B", 0.123, 0.5828, 0.5697], ["Zn", 0.4637, 0.9144, 0.9201], ["O", 0.6203, 0.4247, 0.5028], ["Zn", 0.3113, 0.3514, 0.9292], ["B", 0.3752, 0.0646, 0.8517], ["B", 0.7708, 0.4369, 0.9207], ["Zn", 0.9439, 0.5373, 0.7137], ["O", 0.8952, 0.1716, 0.7812], ["O", 0.4603, 0.2669, 0.9553], ["O", 0.9775, 0.598, 0.5035], ["Zn", 0.6275, 0.0895, 0.74], ["N", 0.8635, 0.1733, 0.6735], ["N", 0.0553, 0.3195, 0.8043], ["N", 0.4372, 0.9722, 0.8277], ["B", 0.0658, 0.6838, 0.5085], ["O", 0.2719, 0.4857, 0.9591], ["Zn", 0.6058, 0.6377, 0.9342], ["Zn", 0.6803, 0.1643, 0.5391], ["B", 0.1973, 0.0002, 0.6095], ["Zn", 0.877, 0.8543, 0.7745], ["O", 0.9756, 0.9499, 0.5158], ["O", 0.1486, 0.1076, 0.9875], ["Zn", 0.0648, 0.935, 0.7573], ["B", 0.7568, 0.8026, 0.8797], ["O", 0.4639, 0.6433, 0.5179], ["O", 0.6233, 0.8404, 0.4817], ["O", 0.1194, 0.6392, 0.9893], ["B", 0.9528, 0.3896, 0.4732], ["Zn", 0.6145, 0.9729, 0.8206], ["B", 0.432, 0.1873, 0.6977], ["O", 0.8038, 0.6238, 0.6096], ["O", 0.6517, 0.5064, 0.7233], ["B", 0.262, 0.1793, 0.5744], ["B", 0.6918, 0.6211, 0.7189], ["O", 0.3569, 0.1107, 0.7204], ["O", 0.2979, 0.9905, 0.9492], ["Zn", 0.438, 0.0778, 0.6267], ["O", 0.3666, 0.9132, 0.5217], ["O", 0.136, 0.1289, 0.4106], ["O", 0.7092, 0.686, 0.8748], ["Zn", 0.1762, 0.346, 0.5091], ["B", 0.0067, 0.6541, 0.8093], ["B", 0.7343, 0.8743, 0.4676], ["B", 0.7211, 0.3816, 0.4803], ["N", 0.7901, 0.9563, 0.9543], ["Zn", 0.9999, 0.4759, 0.8786], ["N", 0.6181, 0.6233, 0.4238], ["B", 0.601, 0.4157, 0.5429], ["N", 0.0184, 0.2431, 0.9526], ["B", 0.2494, 0.217, 0.65], ["B", 0.5678, 0.8912, 0.675], ["N", 0.706, 0.275, 0.4546], ["B", 0.3076, 0.9853, 0.5476], ["O", 0.1269, 0.6056, 0.4132], ["N", 0.3189, 0.5706, 0.8588], ["Zn", 0.2801, 0.6841, 0.8172], ["N", 0.3058, 0.7376, 0.4448], ["O", 0.7913, 0.9784, 0.4809], ["N", 0.4255, 0.9469, 0.4348], ["O", 0.2272, 0.3008, 0.5677], ["Zn", 0.0622, 0.7049, 0.9299], ["B", 0.0136, 0.2037, 0.7911], ["N", 0.2733, 0.1365, 0.8356], ["O", 0.0056, 0.5257, 0.8245], ["B", 0.1266, 0.1691, 0.9542], ["O", 0.2987, 0.4438, 0.4859], ["N", 0.9421, 0.7764, 0.6269], ["B", 0.3597, 0.9064, 0.8014], ["O", 0.7921, 0.2718, 0.8335], ["O", 0.1129, 0.7091, 0.8034], ["Zn", 0.7063, 0.4903, 0.6129], ["O", 0.8065, 0.6541, 0.7044], ["Zn", 0.315, 0.8147, 0.7274], ["O", 0.2009, 0.3349, 0.6372], ["O", 0.5664, 0.5212, 0.5656], ["B", 0.2423, 0.0741, 0.7074], ["O", 0.9974, 0.4136, 0.4357], ["O", 0.7643, 0.6471, 0.5102], ["O", 0.0211, 0.9585, 0.4473], ["O", 0.8185, 0.0708, 0.5444], ["Zn", 0.4255, 0.7465, 0.6401], ["B", 0.6225, 0.6156, 0.8532], ["N", 0.6228, 0.5853, 0.8135], ["O", 0.7123, 0.3746, 0.8919], ["O", 0.6631, 0.166, 0.8801], ["O", 0.1163, 0.6157, 0.8889], ["O", 0.6955, 0.8667, 0.7769], ["O", 0.534, 0.5726, 0.8797], ["N", 0.6172, 0.3056, 0.5636], ["O", 0.2386, 0.9534, 0.7954], ["Zn", 0.6034, 0.3771, 0.6919], ["O", 0.8699, 0.2095, 0.8977], ["O", 0.4599, 0.9364, 0.6588], ["Zn", 0.6113, 0.6532, 0.4824], ["O", 0.7896, 0.809, 0.437], ["Zn", 0.1955, 0.2922, 0.8406], ["N", 0.4061, 0.0711, 0.8944], ["O", 0.3776, 0.2324, 0.6631], ["O", 0.0152, 0.3201, 0.4989], ["B", 0.2012, 0.6527, 0.6884], ["O", 0.8663, 0.3738, 0.9949], ["O", 0.1959, 0.9636, 0.7176], ["O", 0.4223, 0.3831, 0.8834], ["N", 0.6083, 0.1192, 0.4194], ["O", 0.2173, 0.1767, 0.9237], ["O", 0.2966, 0.1143, 0.5423], ["Zn", 0.5175, 0.2367, 0.9003], ["O", 0.2908, 0.2901, 0.4377], ["N", 0.5577, 0.2102, 0.7063], ["Zn", 0.7356, 0.038, 0.9087], ["B", 0.9217, 0.6634, 0.6051], ["N", 0.9698, 0.8022, 0.9631], ["N", 0.2571, 0.1261, 0.6136], ["O", 0.0068, 0.6003, 0.5842], ["N", 0.3792, 0.7901, 0.7808], ["O", 0.9045, 0.4111, 0.9207], ["B", 0.8931, 0.2918, 0.6767], ["O", 0.5726, 0.1274, 0.4927], ["O", 0.6087, 0.7873, 0.655], ["B", 0.4872, 0.6186, 0.5566], ["O", 0.709, 0.9088, 0.8658], ["B", 0.87, 0.858, 0.9427], ["O", 0.9089, 0.4584, 0.7666], ["B", 0.207, 0.0709, 0.8072], ["B", 0.6213, 0.1706, 0.459], ["Zn", 0.6875, 0.1737, 0.6634], ["O", 0.3652, 0.8798, 0.0049], ["B", 0.9889, 0.4285, 0.7966], ["O", 0.4382, 0.4533, 0.4336], ["B", 0.3674, 0.843, 0.4407], ["N", 0.7233, 0.5167, 0.95], ["N", 0.8341, 0.4456, 0.4837], ["Zn", 0.5003, 0.965, 0.4898], ["N", 0.0869, 0.9699, 0.6309], ["O", 0.9213, 0.4033, 0.678], ["B", 0.6508, 0.8428, 0.7397], ["N", 0.2533, 0.9271, 0.581], ["N", 0.1672, 0.6508, 0.5355], ["N", 0.3051, 0.7122, 0.6808], ["O", 0.8923, 0.6954, 0.8012], ["O", 0.1732, 0.4104, 0.8831], ["O", 0.6178, 0.7167, 0.7336]]}, "structure_after_r2scan": {"lattice_angstrom": [[10.88, 0.0, 0.0], [0.0, 10.88, 0.0], [0.0, 0.0, 33.997]], "sites_fractional": [["Si", 0.0363, 0.0193, 0.4044], ["Si", 0.2367, 0.2315, 0.397], ["Si", 0.0246, 0.5031, 0.3989], ["Si", 0.2295, 0.7082, 0.401], ["Si", 0.5093, 0.0163, 0.399], ["Si", 0.7153, 0.2331, 0.405], ["Si", 0.5202, 0.5252, 0.4005], ["Si", 0.7202, 0.7268, 0.4029], ["Si", 0.1286, 0.3711, 0.3565], ["Si", 0.3775, 0.125, 0.3574], ["Si", 0.129, 0.8687, 0.3632], ["Si", 0.3761, 0.6216, 0.3582], ["Si", 0.6253, 0.3773, 0.3612], ["Si", 0.8745, 0.1238, 0.3676], ["Si", 0.6229, 0.873, 0.3604], ["Si", 0.873, 0.6219, 0.364], ["Si", 0.9937, 0.2449, 0.3216], ["Si", 0.2492, 0.9953, 0.3207], ["Si", 0.9976, 0.749, 0.3225], ["Si", 0.2522, 0.4984, 0.3186], ["Si", 0.5015, 0.2539, 0.3199], ["Si", 0.7528, 0.0005, 0.3227], ["Si", 0.4984, 0.752, 0.32], ["Si", 0.7523, 0.4999, 0.3214], ["Si", 0.125, 0.125, 0.28], ["Si", 0.375, 0.375, 0.28], ["Si", 0.125, 0.625, 0.28], ["Si", 0.375, 0.875, 0.28], ["Si", 0.625, 0.125, 0.28], ["Si", 0.875, 0.375, 0.28], ["Si", 0.625, 0.625, 0.28], ["Si", 0.875, 0.875, 0.28], ["Si", 0.0, 0.0, 0.24], ["Si", 0.25, 0.25, 0.24], ["Si", 0.0, 0.5, 0.24], ["Si", 0.25, 0.75, 0.24], ["Si", 0.5, 0.0, 0.24], ["Si", 0.75, 0.25, 0.24], ["Si", 0.5, 0.5, 0.24], ["Si", 0.75, 0.75, 0.24], ["Si", 0.125, 0.375, 0.2], ["Si", 0.375, 0.125, 0.2], ["Si", 0.125, 0.875, 0.2], ["Si", 0.375, 0.625, 0.2], ["Si", 0.625, 0.375, 0.2], ["Si", 0.875, 0.125, 0.2], ["Si", 0.625, 0.875, 0.2], ["Si", 0.875, 0.625, 0.2], ["Si", 0.0, 0.25, 0.16], ["Si", 0.25, 0.0, 0.16], ["Si", 0.0, 0.75, 0.16], ["Si", 0.25, 0.5, 0.16], ["Si", 0.5, 0.25, 0.16], ["Si", 0.75, 0.0, 0.16], ["Si", 0.5, 0.75, 0.16], ["Si", 0.75, 0.5, 0.16], ["Si", 0.125, 0.125, 0.12], ["Si", 0.375, 0.375, 0.12], ["Si", 0.125, 0.625, 0.12], ["Si", 0.375, 0.875, 0.12], ["Si", 0.625, 0.125, 0.12], ["Si", 0.875, 0.375, 0.12], ["Si", 0.625, 0.625, 0.12], ["Si", 0.875, 0.875, 0.12], ["Si", 0.9978, 0.0021, 0.0802], ["Si", 0.2509, 0.2524, 0.0789], ["Si", 0.9969, 0.5018, 0.0803], ["Si", 0.2536, 0.7497, 0.0804], ["Si", 0.5008, 0.0001, 0.0799], ["Si", 0.7479, 0.251, 0.079], ["Si", 0.4987, 0.4987, 0.0784], ["Si", 0.748, 0.7516, 0.0795], ["Si", 0.1247, 0.3808, 0.0398], ["Si", 0.3789, 0.127, 0.0396], ["Si", 0.1314, 0.8829, 0.0428], ["Si", 0.3785, 0.6278, 0.0382], ["Si", 0.6211, 0.3743, 0.037], ["Si", 0.8737, 0.1235, 0.0388], ["Si", 0.626, 0.8764, 0.039], ["Si", 0.8706, 0.6266, 0.0396], ["Si", 0.9765, 0.2755, 0.0025], ["Si", 0.2623, 0.9952, 0.9997], ["Si", 0.0187, 0.744, 0.0065], ["Si", 0.2251, 0.5308, 0.0004], ["Si", 0.5229, 0.2219, 0.9967], ["Si", 0.7344, 0.0143, 0.9975], ["Si", 0.4749, 0.7829, 0.9971], ["Si", 0.7646, 0.4836, 0.998], ["B", 0.7893, 0.188, 0.8039], ["B", 0.2085, 0.5336, 0.8757], ["O", 0.6855, 0.1237, 0.7939], ["B", 0.0255, 0.8758, 0.6273], ["B", 0.3435, 0.3977, 0.4519], ["B", 0.6141, 0.2881, 0.6051], ["Zn", 0.3035, 0.6287, 0.4914], ["B", 0.3077, 0.082, 0.9222], ["O", 0.1838, 0.1655, 0.6824], ["B", 0.8495, 0.0025, 0.5148], ["Zn", 0.5291, 0.6945, 0.7853], ["B", 0.8503, 0.5752, 0.4989], ["Zn", 0.7728, 0.5447, 0.7861], ["N", 0.6429, 0.3696, 0.6367], ["N", 0.5113, 0.7729, 0.9486], ["O", 0.5985, 0.1598, 0.6137], ["Zn", 0.2847, 0.7749, 0.5583], ["O", 0.1933, 0.5079, 0.5899], ["B", 0.4261, 0.5025, 0.8708], ["O", 0.4287, 0.6929, 0.5845], ["O", 0.0962, 0.1, 0.7879], ["O", 0.858, 0.8031, 0.9046], ["B", 0.0155, 0.9001, 0.4821], ["B", 0.7585, 0.2556, 0.8747], ["B", 0.9343, 0.2823, 0.9232], ["O", 0.0752, 0.7904, 0.4834], ["Zn", 0.0147, 0.1005, 0.6641], ["N", 0.6244, 0.9416, 0.7107], ["Zn", 0.7844, 0.7621, 0.653], ["B", 0.2063, 0.3888, 0.6006], ["O", 0.6295, 0.1189, 0.9838], ["O", 0.1102, 0.6061, 0.6975], ["B", 0.1206, 0.588, 0.5687], ["Zn", 0.4638, 0.9116, 0.9193], ["O", 0.6189, 0.4316, 0.5022], ["Zn", 0.3109, 0.3502, 0.9287], ["B", 0.3747, 0.0628, 0.8511], ["B", 0.7709, 0.4363, 0.9206], ["Zn", 0.95, 0.545, 0.7113], ["O", 0.8946, 0.1688, 0.7814], ["O", 0.4604, 0.2645, 0.9552], ["O", 0.9765, 0.6039, 0.5013], ["Zn", 0.6268, 0.0966, 0.741], ["N", 0.8711, 0.1906, 0.6712], ["N", 0.058, 0.3166, 0.8018], ["N", 0.4388, 0.9722, 0.8269], ["B", 0.0648, 0.6891, 0.5072], ["O", 0.2713, 0.4844, 0.9587], ["Zn", 0.6035, 0.6342, 0.9335], ["Zn", 0.6759, 0.1698, 0.5397], ["B", 0.2011, 0.008, 0.6106], ["Zn", 0.8794, 0.8484, 0.7692], ["O", 0.9631, 0.9436, 0.5158], ["O", 0.1463, 0.102, 0.9869], ["Zn", 0.0646, 0.9385, 0.7529], ["B", 0.7579, 0.7979, 0.8795], ["O", 0.4625, 0.6483, 0.5169], ["O", 0.6159, 0.843, 0.4793], ["O", 0.121, 0.6393, 0.9892], ["B", 0.9516, 0.393, 0.4735], ["Zn", 0.6166, 0.9704, 0.8206], ["B", 0.4381, 0.1985, 0.6976], ["O", 0.8022, 0.6384, 0.6077], ["O", 0.6738, 0.5147, 0.7244], ["B", 0.2618, 0.186, 0.5745], ["B", 0.7028, 0.633, 0.7177], ["O", 0.3637, 0.1222, 0.7206], ["O", 0.3035, 0.9912, 0.9499], ["Zn", 0.4433, 0.0898, 0.6261], ["O", 0.3618, 0.9186, 0.5213], ["O", 0.1363, 0.1297, 0.4109], ["O", 0.712, 0.681, 0.8738], ["Zn", 0.1757, 0.3469, 0.5099], ["B", 0.0063, 0.6478, 0.8054], ["B", 0.728, 0.8779, 0.4665], ["B", 0.7197, 0.3868, 0.4801], ["N", 0.7889, 0.9524, 0.9547], ["Zn", 0.9979, 0.4772, 0.8771], ["N", 0.6176, 0.6254, 0.4224], ["B", 0.6017, 0.4247, 0.5425], ["N", 0.0204, 0.2443, 0.9529], ["B", 0.2546, 0.2261, 0.65], ["B", 0.5694, 0.9026, 0.6738], ["N", 0.7035, 0.2792, 0.4549], ["B", 0.3045, 0.9913, 0.5476], ["O", 0.1268, 0.605, 0.4134], ["N", 0.3194, 0.569, 0.8571], ["Zn", 0.2815, 0.6812, 0.8148], ["N", 0.3053, 0.74, 0.4445], ["O", 0.7817, 0.9827, 0.4806], ["N", 0.4181, 0.9538, 0.4346], ["O", 0.2285, 0.3082, 0.5679], ["Zn", 0.0624, 0.7022, 0.9291], ["B", 0.0142, 0.2003, 0.7903], ["N", 0.2719, 0.1337, 0.835], ["O", 0.9999, 0.5216, 0.8224], ["B", 0.127, 0.1682, 0.9541], ["O", 0.2958, 0.4459, 0.4857], ["N", 0.9497, 0.7824, 0.6255], ["B", 0.3612, 0.9054, 0.801], ["O", 0.7968, 0.2693, 0.8347], ["O", 0.1148, 0.6978, 0.7993], ["Zn", 0.7072, 0.5036, 0.6121], ["O", 0.8152, 0.6701, 0.7029], ["Zn", 0.3212, 0.8218, 0.7263], ["O", 0.2048, 0.3438, 0.6373], ["O", 0.5671, 0.5302, 0.565], ["B", 0.2498, 0.0844, 0.7076], ["O", 0.9964, 0.4128, 0.4355], ["O", 0.7635, 0.6531, 0.5089], ["O", 0.0145, 0.9672, 0.4481], ["O", 0.8104, 0.0702, 0.5446], ["Zn", 0.4292, 0.7575, 0.6385], ["B", 0.6247, 0.6123, 0.8519], ["N", 0.6262, 0.583, 0.8121], ["O", 0.712, 0.3721, 0.8923], ["O", 0.6642, 0.1636, 0.8807], ["O", 0.1165, 0.6168, 0.8871], ["O", 0.6971, 0.8693, 0.7756], ["O", 0.5347, 0.5703, 0.8781], ["N", 0.6206, 0.3157, 0.5636], ["O", 0.2383, 0.9484, 0.7959], ["Zn", 0.6112, 0.3886, 0.6925], ["O", 0.8693, 0.2087, 0.8993], ["O", 0.4608, 0.9472, 0.6579], ["Zn", 0.6094, 0.6552, 0.4817], ["O", 0.7871, 0.813, 0.4365], ["Zn", 0.1949, 0.29, 0.8397], ["N", 0.4048, 0.0679, 0.8937], ["O", 0.3833, 0.2415, 0.6628], ["O", 0.0142, 0.3254, 0.4997], ["B", 0.2083, 0.658, 0.6864], ["O", 0.8653, 0.3725, 0.9942], ["O", 0.2046, 0.9731, 0.7173], ["O", 0.4213, 0.3819, 0.883], ["N", 0.6072, 0.1222, 0.4198], ["O", 0.2194, 0.1767, 0.9242], ["O", 0.2903, 0.12, 0.5419], ["Zn", 0.5197, 0.2385, 0.9002], ["O", 0.2924, 0.2909, 0.4376], ["N", 0.5637, 0.2208, 0.7065], ["Zn", 0.7341, 0.0329, 0.9088], ["B", 0.9222, 0.672, 0.6034], ["N", 0.9723, 0.8022, 0.9628], ["N", 0.26, 0.1346, 0.6139], ["O", 0.0038, 0.6044, 0.5825], ["N", 0.384, 0.7907, 0.7796], ["O", 0.9054, 0.4126, 0.9202], ["B", 0.8971, 0.3105, 0.6714], ["O", 0.5658, 0.1339, 0.4931], ["O", 0.6141, 0.8025, 0.6527], ["B", 0.487, 0.6262, 0.5557], ["O", 0.7087, 0.9043, 0.866], ["B", 0.8706, 0.856, 0.9427], ["O", 0.9158, 0.455, 0.7625], ["B", 0.206, 0.0663, 0.807], ["B", 0.6176, 0.1752, 0.4596], ["Zn", 0.6931, 0.1848, 0.664], ["O", 0.362, 0.8759, 0.0055], ["B", 0.991, 0.4252, 0.7938], ["O", 0.4377, 0.4565, 0.4341], ["B", 0.3639, 0.8477, 0.4407], ["N", 0.7217, 0.5145, 0.9501], ["N", 0.833, 0.4498, 0.4835], ["Zn", 0.4962, 0.9706, 0.4896], ["N", 0.0924, 0.9777, 0.6326], ["O", 0.9188, 0.4241, 0.6708], ["B", 0.6516, 0.8496, 0.7383], ["N", 0.2548, 0.9333, 0.5817], ["N", 0.165, 0.6562, 0.5346], ["N", 0.3113, 0.7203, 0.6793], ["O", 0.8931, 0.6908, 0.7959], ["O", 0.1708, 0.4108, 0.8813], ["O", 0.6209, 0.7231, 0.7307]]}, "definitions": "The barrier for holes is the channel's valence edge less the insulator's, and that for electrons is the insulator's conduction edge less the channel's. By our own rule, the glass's valence edge passes over one filled level for every 20 anions, which in oxides usually puts it 0.2 to 0.7 eV under the highest, and with nitrogen can put it further. Its conduction edge passes over up to as many empty levels that are spread over fewer than ten atoms.", "run_times": ["r²SCAN and HSE06 on the channel's crystal in our DFT code (8 atoms): 26 s on 16 vCPUs (Intel Xeon).", "melt, quench and vibrations of the glass with PET-MAD, 6 runs (145 atoms): 1,490 to 4,319 s each on 4 vCPUs (AMD EPYC, Intel Xeon).", "r²SCAN relaxation of the glass in our DFT code, 6 runs (145 atoms): 373 to 1,605 s each on 16 vCPUs (AMD EPYC, Intel Xeon).", "levels of the glass in our DFT code, once with HSE06 and twice with dielectric-dependent PBE0, 6 runs (145 atoms): 395 to 650 s each on 16 vCPUs (AMD EPYC, Intel Xeon).", "melt and quench of the insulator on the channel with PET-MAD, 10 runs (262 atoms): 1,441 to 2,461 s each on 16 vCPUs (AMD EPYC).", "r²SCAN relaxation of the stack in our DFT code, 10 runs (262 atoms): 162 to 548 s each on 16 vCPUs (AMD EPYC, Intel Xeon)."]}